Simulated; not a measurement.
{"formula": "La5Ni5Cu2", "space_group": "C2/m", "property": "electric field gradients and quadrupole couplings", "method": {"name": "r²SCAN", "program": "our DFT code", "known_error": "In our tests on 74 crystals, 83 quadrupole couplings of various elements lay typically 10% from the measured ones, and within 25% four times in five, though small ones can be far off."}, "notes": ["The gradients are for atoms at rest. Vzz is the tensor's principal value of largest size. A coupling is the size of eQVzz/h, for the isotope's tabulated quadrupole moment Q (Stone, IAEA, INDC(NDS)-0833, 2021). A site's number counts its element's sites in the structure's order."], "caution": "Some of these results are doubtful; see the notes after them.", "structure": {"cell": {"a": 14.595, "b": 3.883, "c": 11.241, "beta": 127.42}, "sites": [["La", "2a", 0, 0, 0], ["La", "4i", 0.1007, 0, 0.4207], ["La", "4i", 0.1911, 0, 0.8225], ["Ni", "2d", 0, 0.5, 0.5], ["Ni", "4i", 0.2815, 0, 0.3387], ["Ni", "4i", 0.4411, 0, 0.1407], ["Cu", "4i", 0.3473, 0, 0.7356]], "relaxed_in": "r²SCAN", "starting_structure": "a calculated one from the Alexandria database"}, "values": {"sites": {"La1": {"Vzz_1e21_V_per_m2": -6.67, "asymmetry": 0.31, "isotope": "139La", "quadrupole_coupling_size_MHz": 33.2, "highest_NQR_line_MHz": 7.05}, "La2": {"Vzz_1e21_V_per_m2": 9.73, "asymmetry": 0.71, "isotope": "139La", "quadrupole_coupling_size_MHz": 48.5, "highest_NQR_line_MHz": 9.83}, "La3": {"Vzz_1e21_V_per_m2": -4.71, "asymmetry": 0.16, "isotope": "139La", "quadrupole_coupling_size_MHz": 23.5, "highest_NQR_line_MHz": 5.02}, "Ni1": {"Vzz_1e21_V_per_m2": -8.78, "asymmetry": 0.11, "isotope": "61Ni", "quadrupole_coupling_size_MHz": 34.4, "highest_NQR_line_MHz": 17.2}, "Ni2": {"Vzz_1e21_V_per_m2": -6.81, "asymmetry": 0.74, "isotope": "61Ni", "quadrupole_coupling_size_MHz": 26.7, "highest_NQR_line_MHz": 14.5}, "Ni3": {"Vzz_1e21_V_per_m2": -5.4, "asymmetry": 0.16, "isotope": "61Ni", "quadrupole_coupling_size_MHz": 21.2, "highest_NQR_line_MHz": 10.6}, "Cu": {"Vzz_1e21_V_per_m2": 6.63, "asymmetry": 0.34, "Vzz_axis": "at 87° to its shortest bond (to Ni)", "isotope": "63Cu", "quadrupole_coupling_size_MHz": 35.3, "highest_NQR_line_MHz": 18.0}}}, "ground_state": {"method": "r²SCAN", "program": "our DFT code", "energy_above_hull_meV_per_atom": 44, "magnetic_order": "none"}, "notes_on_the_results": {"notes": ["By Löwdin's projections, Cu's d orbitals hold 9.70 electrons, and dxy + dx²−y² − (dxz + dyz)/2 − dz² is 0.00, with z along the axis of Vzz. These counts move charge from anions to cations, so they compare only between sites with like neighbours, and to about 0.03 electron. A positive imbalance makes Vzz more positive, but uneven p orbitals, which aren't counted, often outweigh it.", "The gradient at Ni1, Ni2 and Ni3 is less sure than the known error says. In our repeats of gradients over 0.3 × 10²¹ V/m² that passed our other checks, our DFT code's and VASP's sizes differed by over a quarter at 17 of 48 sites of Ni and 12 of 44 of Ir, against 4% of all others.", "At La1, La2, La3, Ni1, Ni2 and Ni3, a coarser mesh of k-points may change the gradient by up to a quarter, or by 0.04 × 10²¹ V/m² where it is small."]}, "run_times": {"this_property": ["Our DFT code, r²SCAN single point with electric field gradients, 2 runs (12 atoms): 25 s (400 k-points) and 47 s (756 k-points) on 16 vCPUs (AMD EPYC).", "Our DFT code, r²SCAN single point (12 atoms, 400 k-points): 36 s on 16 vCPUs (AMD EPYC).", "Together these used 29 vCPU-minutes."]}}